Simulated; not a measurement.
{"material": "amorphous La₀.₈Ta₀.₂O₁.₇ on InGaAs₂", "family": "amorphous insulators on silicon, germanium and other cubic channels", "design": {"channel": "InGaAs2", "host": "La", "guest": "Ta", "share": 0.2, "nitrogen": 0}, "what": "one periodic stack of amorphous La₀.₈Ta₀.₂O₁.₇ and InGaAs₂(001), with two interfaces", "formula": "Ga24In24La37Ta9As40O90", "method": "A stack is periodic, with two abrupt interfaces on InGaAs₂(001), and has no native oxide, interlayer, hydrogen or fixed charge. Both of the channel's faces end in Ga and In. The insulator has just enough extra anions to take the electrons of the faces' cut bonds. The channel is an unstrained, ordered cell of eight atoms, and not a random alloy. The insulator was melted and quenched between the faces by the learned potential PET-MAD, with every mass set to 25 u, under restraints that keep the channel whole, its back bonds free of anions, the anions apart and the film unpolarised. Then r²SCAN relaxed it for up to about eight steps at one k-point, with the channel's inner planes held, and lined up the two sides by the potentials at their atoms. The insulator's edges are medians over 6 cells of the glass alone, which PET-MAD quenched and r²SCAN relaxed. They are from PBE0 with 1/ε∞ of exact exchange, in one snapshot of PET-MAD's zero-point and 300 K vibrations. The channel's edges are HSE06's at r²SCAN's lattice, with the valence edge raised as spin–orbit coupling raises r²SCAN's. The code is our DFT code, but for the channel's lattice and spin–orbit shift and the glass's ε∞, which are VASP's.", "check_against_measurements": {"summary": "This method failed its check, against internal photoemission from one group on 12 channels and photoemission from seven groups on silicon. Between channels, a change in the insulator's conduction edge over the channel's valence edge was 0.68 eV off (root mean square), where 0.5 was allowed and predicting no change gives 0.70. A change of insulator was 0.69 eV off for electrons, against 0.64, and 0.87 for holes, against 0.92. Without silica, both were about twice as far off as predicting no change. Against internal photoemission, the conduction edges of insulators other than silica lay 0.5 eV too low on silicon, on average, and 0.5 eV too high on germanium. Barriers for holes were 0.7 eV too high on average, and Al₂O₃'s and HfO₂'s on silicon 0.9 to 2.3 eV too high. Nine of the alloy channels weren't compared, SiGe among them. The channel's gap, which the barrier for electrons subtracts, is unchecked, as are the density, the permittivity and the bonds.", "properties": {}}, "caveats": ["The potential feels no long-range field, and it sets where the ions near the interface end up, and so the interface's dipole. Melting eight pairs again in r²SCAN moved their mean barriers by up to 0.7 eV, and the standard errors leave that out.", "A stack has a gap if r²SCAN gives it over 0.3 eV at its one k-point. The others are averaged in, and the mean is unsound if they are the majority.", "By our own rule, a cell is partly crystallised if its cations' strongest Bragg peak is over half a perfect crystal's. Glassy ones have 0.15 to 0.4 of it, and some lie between.", "The hybrid's gaps of these glasses can miss those of real films by about 2 eV either way. Silica's is 9.9 eV against a measured 8.9 (Afanas'ev and Stesmans, 2000)."], "this_stack": {"electron_barrier_ev": 3.128, "hole_barrier_ev": 1.836, "r2scan_gap_at_one_k_point_ev": 1.566}, "mean_of_all_stacks": {"electron_barrier_ev": 2.931, "hole_barrier_ev": 2.033, "percent_with_a_gap": 100.0}, "partly_crystallised": false, "strongest_bragg_peak_of_the_cations": 0.244, "mean_atom_of_the_channel_faces": {"bonds_to_insulator_anions": 2.062, "bonds_to_insulator_cations": 0.0, "bonds_along_the_face": 0.0, "share_with_under_four_bonds": 0.0}, "largest_force_left_ev_angstrom": 0.068, "quench_ps": 14.1, "structure_from_learned_potential": {"lattice_angstrom": [[11.782, 0.0, 0.0], [0.0, 11.782, 0.0], [0.0, 0.0, 33.205]], "sites_fractional": [["Ga", 0.9851, 0.9778, 0.4478], ["In", 0.2581, 0.2729, 0.4329], ["Ga", 0.9759, 0.4745, 0.4566], ["In", 0.2604, 0.7865, 0.4429], ["Ga", 0.4901, 0.9791, 0.4426], ["In", 0.7636, 0.266, 0.4427], ["Ga", 0.4853, 0.4823, 0.431], ["In", 0.7475, 0.7654, 0.456], ["As", 0.0964, 0.3817, 0.4003], ["As", 0.3914, 0.1246, 0.3986], ["As", 0.1059, 0.8751, 0.3982], ["As", 0.3738, 0.6317, 0.3986], ["As", 0.6183, 0.3658, 0.3947], ["As", 0.8884, 0.1221, 0.4035], ["As", 0.6183, 0.8671, 0.4009], ["As", 0.8817, 0.6254, 0.4111], ["Ga", 0.9982, 0.2468, 0.3549], ["In", 0.2486, 0.0004, 0.3549], ["Ga", 0.9949, 0.7426, 0.3568], ["In", 0.2436, 0.4994, 0.3548], ["Ga", 0.5002, 0.2454, 0.3522], ["In", 0.7503, 1.0, 0.3563], ["Ga", 0.4991, 0.748, 0.3546], ["In", 0.756, 0.5075, 0.3571], ["As", 0.1151, 0.125, 0.3105], ["As", 0.385, 0.375, 0.3105], ["As", 0.1151, 0.625, 0.3105], ["As", 0.385, 0.875, 0.3105], ["As", 0.6151, 0.125, 0.3105], ["As", 0.885, 0.375, 0.3105], ["As", 0.6151, 0.625, 0.3105], ["As", 0.885, 0.875, 0.3105], ["Ga", 0.0, 0.0, 0.2661], ["In", 0.25, 0.25, 0.2661], ["Ga", 0.0, 0.5, 0.2661], ["In", 0.25, 0.75, 0.2661], ["Ga", 0.5, 0.0, 0.2661], ["In", 0.75, 0.25, 0.2661], ["Ga", 0.5, 0.5, 0.2661], ["In", 0.75, 0.75, 0.2661], ["As", 0.1151, 0.375, 0.2218], ["As", 0.385, 0.125, 0.2218], ["As", 0.1151, 0.875, 0.2218], ["As", 0.385, 0.625, 0.2218], ["As", 0.6151, 0.375, 0.2218], ["As", 0.885, 0.125, 0.2218], ["As", 0.6151, 0.875, 0.2218], ["As", 0.885, 0.625, 0.2218], ["Ga", 0.0, 0.25, 0.1774], ["In", 0.25, 0.0, 0.1774], ["Ga", 0.0, 0.75, 0.1774], ["In", 0.25, 0.5, 0.1774], ["Ga", 0.5, 0.25, 0.1774], ["In", 0.75, 0.0, 0.1774], ["Ga", 0.5, 0.75, 0.1774], ["In", 0.75, 0.5, 0.1774], ["As", 0.1151, 0.125, 0.1331], ["As", 0.385, 0.375, 0.1331], ["As", 0.1151, 0.625, 0.1331], ["As", 0.385, 0.875, 0.1331], ["As", 0.6151, 0.125, 0.1331], ["As", 0.885, 0.375, 0.1331], ["As", 0.6151, 0.625, 0.1331], ["As", 0.885, 0.875, 0.1331], ["Ga", 0.0066, 0.9971, 0.0871], ["In", 0.252, 0.2491, 0.0877], ["Ga", 0.9964, 0.5062, 0.0897], ["In", 0.25, 0.7503, 0.0875], ["Ga", 0.4958, 0.004, 0.0897], ["In", 0.7567, 0.2447, 0.0888], ["Ga", 0.5029, 0.4974, 0.0886], ["In", 0.7513, 0.7484, 0.0886], ["As", 0.1202, 0.3911, 0.0476], ["As", 0.3858, 0.1224, 0.041], ["As", 0.1261, 0.8802, 0.04], ["As", 0.3856, 0.6197, 0.0417], ["As", 0.6281, 0.377, 0.0449], ["As", 0.8973, 0.128, 0.0405], ["As", 0.6159, 0.8821, 0.046], ["As", 0.887, 0.6311, 0.0416], ["Ga", 0.9962, 0.2875, 0.0027], ["In", 0.2744, 0.9845, 0.9898], ["Ga", 0.0172, 0.746, 0.9976], ["In", 0.2236, 0.5273, 0.9962], ["Ga", 0.5292, 0.237, 0.0031], ["In", 0.744, 0.0152, 0.0012], ["Ga", 0.4876, 0.7678, 0.0049], ["In", 0.7771, 0.4803, 0.9985], ["O", 0.5767, 0.5582, 0.4681], ["O", 0.2806, 0.4565, 0.7978], ["O", 0.6139, 0.8546, 0.7142], ["La", 0.4297, 0.5403, 0.8316], ["La", 0.842, 0.1657, 0.7103], ["O", 0.8134, 0.7893, 0.7821], ["O", 0.1403, 0.9025, 0.7477], ["O", 0.3782, 0.9144, 0.6746], ["O", 0.4946, 0.5104, 0.6205], ["O", 0.1157, 0.6481, 0.9696], ["O", 0.8802, 0.8786, 0.565], ["La", 0.6609, 0.4898, 0.6535], ["O", 0.6489, 0.7399, 0.5109], ["O", 0.6841, 0.218, 0.4963], ["La", 0.2645, 0.8812, 0.8177], ["La", 0.4821, 0.8709, 0.5327], ["La", 0.7843, 0.7556, 0.7053], ["O", 0.7899, 0.8652, 0.6482], ["Ta", 0.2681, 0.9395, 0.6307], ["O", 0.4242, 0.206, 0.7202], ["O", 0.4314, 0.0768, 0.9423], ["O", 0.0895, 0.2589, 0.5871], ["O", 0.008, 0.1635, 0.7594], ["O", 0.5339, 0.2487, 0.6371], ["La", 0.5784, 0.934, 0.6486], ["Ta", 0.9258, 0.2072, 0.5915], ["La", 0.3898, 0.3541, 0.598], ["O", 0.6113, 0.1603, 0.8875], ["O", 0.5329, 0.4058, 0.7079], ["O", 0.0595, 0.3568, 0.8083], ["Ta", 0.546, 0.274, 0.8423], ["Ta", 0.036, 0.3262, 0.7521], ["Ta", 0.5711, 0.5787, 0.5238], ["O", 0.154, 0.2464, 0.8836], ["La", 0.2682, 0.5404, 0.5028], ["La", 0.4985, 0.5055, 0.9405], ["O", 0.9779, 0.3202, 0.6955], ["La", 0.6082, 0.002, 0.7706], ["O", 0.3784, 0.3968, 0.4596], ["O", 0.4702, 0.323, 0.9631], ["O", 0.8014, 0.0582, 0.7712], ["La", 0.0417, 0.8225, 0.5256], ["O", 0.716, 0.3092, 0.6932], ["O", 0.1372, 0.5621, 0.8727], ["La", 0.3032, 0.2417, 0.9338], ["O", 0.5256, 0.9097, 0.8972], ["O", 0.3737, 0.1908, 0.5579], ["La", 0.6851, 0.4355, 0.7647], ["O", 0.4003, 0.9282, 0.7631], ["O", 0.7106, 0.9548, 0.9426], ["O", 0.3895, 0.9067, 0.5949], ["O", 0.8556, 0.3893, 0.4764], ["O", 0.7665, 0.1852, 0.5775], ["O", 0.5473, 0.7215, 0.9559], ["O", 0.7386, 0.5641, 0.7138], ["La", 0.3909, 0.6641, 0.6269], ["O", 0.0812, 0.8004, 0.8316], ["O", 0.086, 0.9911, 0.4899], ["O", 0.5709, 0.6157, 0.7863], ["La", 0.7412, 0.7459, 0.5889], ["La", 0.4636, 0.2222, 0.501], ["O", 0.9102, 0.6113, 0.904], ["La", 0.2821, 0.0581, 0.732], ["O", 0.0721, 0.5026, 0.4988], ["La", 0.7647, 0.0251, 0.5334], ["O", 0.5866, 0.8264, 0.8026], ["O", 0.9427, 0.8126, 0.9543], ["O", 0.987, 0.7279, 0.6912], ["La", 0.1684, 0.1203, 0.5394], ["O", 0.0226, 0.6985, 0.5816], ["La", 0.0723, 0.7306, 0.9005], ["O", 0.2552, 0.488, 0.5663], ["O", 0.7735, 0.5604, 0.8115], ["O", 0.2209, 0.0756, 0.6559], ["O", 0.2864, 0.8322, 0.8908], ["O", 0.9416, 0.1374, 0.6416], ["O", 0.2025, 0.7236, 0.4974], ["O", 0.0686, 0.4977, 0.7406], ["La", 0.947, 0.5228, 0.6829], ["O", 0.3501, 0.6351, 0.696], ["O", 0.4423, 0.6576, 0.5416], ["O", 0.5672, 0.7412, 0.632], ["La", 0.3418, 0.4225, 0.7236], ["Ta", 0.6997, 0.7109, 0.8116], ["La", 0.4634, 0.7523, 0.7428], ["La", 0.0533, 0.4989, 0.5767], ["O", 0.2842, 0.7023, 0.7827], ["O", 0.5309, 0.4194, 0.533], ["O", 0.5576, 0.4432, 0.8777], ["O", 0.9082, 0.3342, 0.8819], ["O", 0.1935, 0.0454, 0.9402], ["O", 0.8719, 0.8904, 0.4754], ["Ta", 0.5785, 0.0533, 0.9258], ["La", 0.1717, 0.7376, 0.7164], ["O", 0.2675, 0.4427, 0.9442], ["O", 0.5471, 0.0267, 0.4923], ["O", 0.864, 0.3331, 0.7628], ["O", 0.4329, 0.655, 0.8927], ["O", 0.3852, 0.8857, 0.4675], ["Ta", 0.5584, 0.2427, 0.6911], ["La", 0.0377, 0.1102, 0.913], ["O", 0.6356, 0.9268, 0.5734], ["O", 0.6993, 0.5396, 0.9458], ["O", 0.7075, 0.715, 0.8676], ["O", 0.3963, 0.2757, 0.8681], ["La", 0.7695, 0.4793, 0.878], ["La", 0.9895, 0.8461, 0.6269], ["La", 0.7621, 0.7404, 0.9341], ["O", 0.0842, 0.4706, 0.6418], ["O", 0.9056, 0.3863, 0.9741], ["La", 0.1215, 0.5711, 0.8065], ["O", 0.9681, 0.0562, 0.8489], ["O", 0.1912, 0.8072, 0.6485], ["O", 0.3039, 0.3627, 0.6595], ["La", 0.7437, 0.3594, 0.5387], ["O", 0.6282, 0.1361, 0.9767], ["O", 0.8076, 0.6147, 0.6384], ["La", 0.0522, 0.425, 0.9161], ["La", 0.1374, 0.2698, 0.6572], ["Ta", 0.4233, 0.8004, 0.9161], ["O", 0.701, 0.5574, 0.5567], ["O", 0.1516, 0.9466, 0.5856], ["La", 0.9738, 0.9475, 0.7923], ["O", 0.5029, 0.3756, 0.7994], ["O", 0.6335, 0.0984, 0.7008], ["O", 0.2617, 0.2027, 0.4882], ["O", 0.234, 0.0707, 0.8014], ["O", 0.19, 0.2831, 0.7352], ["La", 0.8799, 0.2241, 0.8244], ["O", 0.8911, 0.369, 0.5862], ["O", 0.5318, 0.1481, 0.8097], ["La", 0.241, 0.2564, 0.822], ["O", 0.0849, 0.2517, 0.9594], ["O", 0.7042, 0.3184, 0.8313], ["O", 0.9576, 0.1138, 0.5472], ["O", 0.373, 0.8407, 0.9719]]}, "structure_after_r2scan": {"lattice_angstrom": [[11.782, 0.0, 0.0], [0.0, 11.782, 0.0], [0.0, 0.0, 33.205]], "sites_fractional": [["Ga", 0.9837, 0.9754, 0.4471], ["In", 0.2584, 0.2738, 0.4327], ["Ga", 0.9731, 0.474, 0.4559], ["In", 0.2587, 0.7869, 0.4421], ["Ga", 0.489, 0.9796, 0.442], ["In", 0.7619, 0.2653, 0.4425], ["Ga", 0.4857, 0.4818, 0.4299], ["In", 0.745, 0.7653, 0.4556], ["As", 0.0955, 0.3808, 0.3998], ["As", 0.3903, 0.1253, 0.398], ["As", 0.104, 0.8737, 0.397], ["As", 0.3753, 0.6332, 0.3981], ["As", 0.6177, 0.3641, 0.3937], ["As", 0.8891, 0.1231, 0.4032], ["As", 0.617, 0.8668, 0.4003], ["As", 0.8801, 0.6264, 0.4101], ["Ga", 0.998, 0.2463, 0.3548], ["In", 0.2479, 0.9998, 0.3553], ["Ga", 0.9934, 0.7412, 0.3565], ["In", 0.2438, 0.4998, 0.3554], ["Ga", 0.4991, 0.2446, 0.3519], ["In", 0.7503, 0.0, 0.357], ["Ga", 0.4993, 0.7485, 0.3544], ["In", 0.7551, 0.5071, 0.3572], ["As", 0.1151, 0.125, 0.3105], ["As", 0.385, 0.375, 0.3105], ["As", 0.1151, 0.625, 0.3105], ["As", 0.385, 0.875, 0.3105], ["As", 0.6151, 0.125, 0.3105], ["As", 0.885, 0.375, 0.3105], ["As", 0.6151, 0.625, 0.3105], ["As", 0.885, 0.875, 0.3105], ["Ga", 0.0, 0.0, 0.2661], ["In", 0.25, 0.25, 0.2661], ["Ga", 0.0, 0.5, 0.2661], ["In", 0.25, 0.75, 0.2661], ["Ga", 0.5, 0.0, 0.2661], ["In", 0.75, 0.25, 0.2661], ["Ga", 0.5, 0.5, 0.2661], ["In", 0.75, 0.75, 0.2661], ["As", 0.1151, 0.375, 0.2218], ["As", 0.385, 0.125, 0.2218], ["As", 0.1151, 0.875, 0.2218], ["As", 0.385, 0.625, 0.2218], ["As", 0.6151, 0.375, 0.2218], ["As", 0.885, 0.125, 0.2218], ["As", 0.6151, 0.875, 0.2218], ["As", 0.885, 0.625, 0.2218], ["Ga", 0.0, 0.25, 0.1774], ["In", 0.25, 0.0, 0.1774], ["Ga", 0.0, 0.75, 0.1774], ["In", 0.25, 0.5, 0.1774], ["Ga", 0.5, 0.25, 0.1774], ["In", 0.75, 0.0, 0.1774], ["Ga", 0.5, 0.75, 0.1774], ["In", 0.75, 0.5, 0.1774], ["As", 0.1151, 0.125, 0.1331], ["As", 0.385, 0.375, 0.1331], ["As", 0.1151, 0.625, 0.1331], ["As", 0.385, 0.875, 0.1331], ["As", 0.6151, 0.125, 0.1331], ["As", 0.885, 0.375, 0.1331], ["As", 0.6151, 0.625, 0.1331], ["As", 0.885, 0.875, 0.1331], ["Ga", 0.0076, 0.9956, 0.0863], ["In", 0.2524, 0.2482, 0.0879], ["Ga", 0.9963, 0.5063, 0.0898], ["In", 0.2484, 0.7521, 0.087], ["Ga", 0.4961, 0.0031, 0.0895], ["In", 0.7574, 0.2441, 0.0884], ["Ga", 0.5035, 0.4967, 0.0888], ["In", 0.7508, 0.7488, 0.0883], ["As", 0.1227, 0.3928, 0.0487], ["As", 0.3841, 0.1207, 0.0423], ["As", 0.127, 0.8823, 0.0391], ["As", 0.3851, 0.6184, 0.0433], ["As", 0.6268, 0.3764, 0.0457], ["As", 0.8986, 0.1275, 0.0405], ["As", 0.6146, 0.8807, 0.0458], ["As", 0.8869, 0.6295, 0.0424], ["Ga", 1.0, 0.2892, 0.0037], ["In", 0.2792, 0.9886, 0.9873], ["Ga", 0.0166, 0.744, 0.998], ["In", 0.2256, 0.5281, 0.9964], ["Ga", 0.5256, 0.2363, 0.0044], ["In", 0.7427, 0.015, 0.0016], ["Ga", 0.4848, 0.7652, 0.0052], ["In", 0.7756, 0.4791, 0.9989], ["O", 0.5799, 0.5561, 0.466], ["O", 0.2802, 0.4543, 0.7976], ["O", 0.6146, 0.8605, 0.7138], ["La", 0.4279, 0.5422, 0.8304], ["La", 0.8404, 0.1695, 0.7101], ["O", 0.8206, 0.7871, 0.7819], ["O", 0.1414, 0.8985, 0.7495], ["O", 0.3842, 0.9285, 0.6727], ["O", 0.485, 0.5138, 0.617], ["O", 0.1146, 0.6459, 0.9708], ["O", 0.878, 0.8709, 0.5634], ["La", 0.6475, 0.5031, 0.6536], ["O", 0.6476, 0.7381, 0.5095], ["O", 0.6839, 0.2142, 0.495], ["La", 0.2644, 0.8814, 0.8168], ["La", 0.4791, 0.8662, 0.532], ["La", 0.7836, 0.7594, 0.7055], ["O", 0.7933, 0.8659, 0.6475], ["Ta", 0.268, 0.9399, 0.6302], ["O", 0.4274, 0.206, 0.7191], ["O", 0.4257, 0.0711, 0.9471], ["O", 0.0877, 0.2527, 0.5858], ["O", 0.0062, 0.1662, 0.7603], ["O", 0.5402, 0.2668, 0.6358], ["La", 0.5822, 0.9358, 0.6486], ["Ta", 0.9236, 0.2025, 0.59], ["La", 0.3855, 0.3547, 0.5977], ["O", 0.6004, 0.1607, 0.8903], ["O", 0.5276, 0.4118, 0.7078], ["O", 0.0589, 0.3609, 0.8083], ["Ta", 0.5447, 0.275, 0.8427], ["Ta", 0.0373, 0.3282, 0.752], ["Ta", 0.5701, 0.5757, 0.5219], ["O", 0.1517, 0.2476, 0.8836], ["La", 0.2667, 0.539, 0.5021], ["La", 0.4963, 0.5033, 0.9393], ["O", 0.9775, 0.3206, 0.696], ["La", 0.6065, 0.0071, 0.7687], ["O", 0.3766, 0.3982, 0.4576], ["O", 0.4653, 0.3228, 0.9652], ["O", 0.8003, 0.0583, 0.77], ["La", 0.0416, 0.8185, 0.525], ["O", 0.7135, 0.3169, 0.697], ["O", 0.1377, 0.5666, 0.8733], ["La", 0.2995, 0.2439, 0.9332], ["O", 0.519, 0.9101, 0.8984], ["O", 0.3738, 0.1813, 0.5584], ["La", 0.684, 0.4383, 0.7647], ["O", 0.3996, 0.9258, 0.7624], ["O", 0.7046, 0.9539, 0.9438], ["O", 0.3866, 0.8839, 0.5948], ["O", 0.8534, 0.3889, 0.4754], ["O", 0.7635, 0.1801, 0.5764], ["O", 0.5427, 0.7181, 0.9565], ["O", 0.7305, 0.5724, 0.714], ["La", 0.3893, 0.6734, 0.627], ["O", 0.0795, 0.7982, 0.8319], ["O", 0.0864, 0.988, 0.4882], ["O", 0.5728, 0.6192, 0.7875], ["La", 0.7402, 0.7419, 0.5881], ["La", 0.4615, 0.2186, 0.5021], ["O", 0.9118, 0.6048, 0.906], ["La", 0.283, 0.059, 0.7307], ["O", 0.0677, 0.5064, 0.4974], ["La", 0.7627, 0.0206, 0.5328], ["O", 0.5945, 0.831, 0.801], ["O", 0.9382, 0.8105, 0.956], ["O", 0.9858, 0.7267, 0.69], ["La", 0.1656, 0.1167, 0.5385], ["O", 0.0287, 0.6974, 0.5805], ["La", 0.0724, 0.733, 0.9], ["O", 0.2488, 0.4828, 0.5643], ["O", 0.7744, 0.5604, 0.8127], ["O", 0.2151, 0.0747, 0.6554], ["O", 0.2816, 0.8319, 0.8924], ["O", 0.9374, 0.1401, 0.6414], ["O", 0.2034, 0.7234, 0.4961], ["O", 0.0757, 0.499, 0.7396], ["La", 0.9414, 0.5202, 0.6828], ["O", 0.3454, 0.6398, 0.6959], ["O", 0.4416, 0.6556, 0.5394], ["O", 0.5737, 0.731, 0.6367], ["La", 0.3362, 0.4224, 0.723], ["Ta", 0.7038, 0.7129, 0.8116], ["La", 0.4667, 0.7519, 0.7434], ["La", 0.0492, 0.4968, 0.5757], ["O", 0.2928, 0.6984, 0.7853], ["O", 0.5274, 0.4168, 0.531], ["O", 0.5587, 0.4426, 0.8779], ["O", 0.9086, 0.3311, 0.8839], ["O", 0.1875, 0.0487, 0.9403], ["O", 0.8688, 0.8908, 0.4737], ["Ta", 0.5722, 0.0511, 0.9277], ["La", 0.1689, 0.7331, 0.7169], ["O", 0.2694, 0.4467, 0.9444], ["O", 0.5458, 0.0248, 0.4916], ["O", 0.866, 0.3393, 0.7629], ["O", 0.4303, 0.6545, 0.8922], ["O", 0.3831, 0.8866, 0.4659], ["Ta", 0.5595, 0.2499, 0.69], ["La", 0.031, 0.1181, 0.9128], ["O", 0.632, 0.9207, 0.5731], ["O", 0.698, 0.5381, 0.9468], ["O", 0.7117, 0.7205, 0.8676], ["O", 0.3935, 0.281, 0.8684], ["La", 0.7685, 0.4765, 0.8781], ["La", 0.9899, 0.8416, 0.6265], ["La", 0.7609, 0.7376, 0.9342], ["O", 0.0756, 0.4672, 0.6406], ["O", 0.9046, 0.3843, 0.9763], ["La", 0.1233, 0.5713, 0.8065], ["O", 0.9648, 0.057, 0.8493], ["O", 0.1921, 0.8122, 0.6505], ["O", 0.2986, 0.3609, 0.6589], ["La", 0.7392, 0.3558, 0.5386], ["O", 0.6244, 0.1344, 0.9788], ["O", 0.8104, 0.6084, 0.636], ["La", 0.0505, 0.4305, 0.9164], ["La", 0.1316, 0.267, 0.6562], ["Ta", 0.419, 0.7979, 0.9168], ["O", 0.6994, 0.5545, 0.5549], ["O", 0.1543, 0.9455, 0.5841], ["La", 0.9728, 0.9473, 0.7925], ["O", 0.5044, 0.3769, 0.7996], ["O", 0.6357, 0.1035, 0.6974], ["O", 0.26, 0.2059, 0.4882], ["O", 0.237, 0.0712, 0.8005], ["O", 0.1899, 0.2794, 0.7354], ["La", 0.8816, 0.2265, 0.8234], ["O", 0.8903, 0.3636, 0.583], ["O", 0.5288, 0.1483, 0.8109], ["La", 0.2405, 0.2562, 0.8217], ["O", 0.0907, 0.2588, 0.9607], ["O", 0.7042, 0.315, 0.8325], ["O", 0.9544, 0.106, 0.5463], ["O", 0.3684, 0.8357, 0.9729]]}, "definitions": "The barrier for holes is the channel's valence edge less the insulator's, and that for electrons is the insulator's conduction edge less the channel's. By our own rule, the glass's valence edge passes over one filled level for every 20 anions, which in oxides usually puts it 0.2 to 0.7 eV under the highest, and with nitrogen can put it further. Its conduction edge passes over up to as many empty levels that are spread over fewer than ten atoms.", "run_times": ["r²SCAN and HSE06 on the channel's crystal in our DFT code (8 atoms): 279 s on 16 vCPUs (AMD EPYC).", "melt, quench and vibrations of the glass with PET-MAD, 6 runs (92 atoms): 777 to 932 s each on 4 vCPUs (Intel Xeon).", "r²SCAN relaxation of the glass in our DFT code, 6 runs (92 atoms): 192 to 1,017 s each on 16 vCPUs (AMD EPYC, Intel Xeon).", "levels of the glass in our DFT code, once with HSE06 and twice with dielectric-dependent PBE0, 6 runs (92 atoms): 218 to 322 s each on 16 vCPUs (AMD EPYC).", "melt and quench of the insulator on the channel with PET-MAD, 10 runs (224 atoms): 436 to 1,439 s each on 16 vCPUs (AMD EPYC, Intel Xeon).", "r²SCAN relaxation of the stack in our DFT code, 10 runs (224 atoms): 288 to 660 s each on 16 vCPUs (AMD EPYC, Intel Xeon)."]}